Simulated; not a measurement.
{"formula": "Ba3Mn2WO9", "space_group": "P-3m1", "property": "phonon spectrum", "method": {"name": "harmonic phonons by finite displacements in r²SCAN+U", "program": "Our DFT code for the forces and phonopy 4.13 for the interpolation, with our own scripts for the force constants and sums", "known_error": "In our tests of r²SCAN, 11 of 136 crystals with a measured structure had an imaginary mode, and in 7 crystals whose lowest mode was at 20i to 73i cm⁻¹, VASP's lay within 9 cm⁻¹ of it."}, "notes": ["The force constants are from frozen waves at 4 distinct wavevectors, on a superlattice that is at least 11 Å across.", "The electrons are smeared by 0.15 eV, which weakens any anomaly that comes from the Fermi surface.", "The zone's boundary is listed only where a wave doubles the cell.", "r²SCAN can invent an imaginary mode in a magnetic metal: in our test it gave a stable ferromagnet (hcp Co) a large one, in two programs.", "The k-points can move a metal's low modes far: in our tests a denser mesh raised one by half in one metal, and made a large imaginary one real in another.", "The dispersion's lines are in the reciprocal axes of the conventional cell, and run from Γ up to the wave that doubles the primitive cell. A point with * is interpolated, which is least sure for the lowest branches, and can make a real mode imaginary.", "A negative frequency is an imaginary one.", "The values leave out spin–orbit coupling.", "The remaining notes are on the crystal's structure and ground state.", "r²SCAN+U can choose the wrong magnetic order, or give one to a crystal that really has none."], "caution": "Some of these results are doubtful; see the notes after them.", "values": {"has_imaginary_modes": true, "most_imaginary_frequency_cm-1": -125, "most_imaginary_at": "Γ", "highest_frequency_cm-1": 802, "optical_frequencies_at_gamma_cm-1": [-125, 97, 97, 109, 113, 118, 118, 135, 135, 149, 152, 152, 189, 189, 193, 216, 235, 271, 271, 285, 285, 285, 292, 292, 292, 297, 299, 299, 318, 318, 369, 369, 419, 430, 430, 452, 534, 534, 545, 545, 550, 801], "frequencies_at_zone_boundary_cm-1": {"M": [53, 85, 94, 95, 102, 102, 106, 114, 124, 130, 148, 160, 164, 176, 183, 201, 225, 237, 243, 245, 260, 269, 285, 287, 296, 297, 308, 314, 333, 333, 349, 363, 372, 372, 378, 413, 441, 454, 467, 501, 506, 555, 562, 592, 789], "A": [63, 63, 64, 64, 106, 117, 127, 127, 130, 138, 142, 146, 146, 157, 157, 164, 164, 166, 205, 252, 268, 268, 272, 293, 299, 299, 299, 299, 322, 322, 325, 325, 352, 352, 411, 426, 430, 430, 461, 513, 513, 562, 562, 615, 798], "L": [70, 97, 100, 100, 100, 106, 111, 121, 134, 138, 145, 146, 155, 171, 196, 197, 222, 233, 240, 246, 272, 276, 280, 292, 304, 304, 316, 316, 321, 326, 329, 349, 350, 369, 413, 416, 433, 454, 464, 515, 520, 550, 553, 592, 788]}, "dispersion_cm-1": {"(ζ, 0, 0)": {"ζ = 0": [-125, 0, 0, 0, 97, 97, 109, 113, 118, 118, 135, 135, 149, 152, 152, 189, 189, 193, 216, 235, 271, 271, 285, 285, 285, 291, 291, 292, 297, 299, 299, 318, 318, 369, 369, 419, 429, 429, 452, 534, 534, 545, 545, 550, 801], "ζ = 1/4*": [37, 57, 91, 99, 102, 103, 111, 114, 117, 143, 148, 150, 157, 166, 183, 183, 206, 210, 236, 236, 253, 275, 278, 278, 288, 297, 301, 301, 317, 324, 326, 334, 368, 368, 377, 399, 425, 454, 454, 500, 511, 544, 560, 581, 797], "ζ = 1/2": [53, 85, 94, 95, 102, 102, 106, 114, 124, 130, 148, 160, 164, 176, 183, 201, 225, 237, 243, 245, 260, 269, 285, 287, 296, 297, 308, 314, 333, 333, 349, 363, 372, 372, 378, 413, 441, 454, 467, 501, 506, 555, 562, 592, 789]}, "(ζ, ζ, 0)": {"ζ = 0": [-125, 0, 0, 0, 97, 97, 109, 113, 118, 118, 135, 135, 149, 152, 152, 189, 189, 193, 216, 235, 271, 271, 285, 285, 285, 291, 291, 292, 297, 299, 299, 318, 318, 369, 369, 419, 429, 429, 452, 534, 534, 545, 545, 550, 801], "ζ = 1/3*": [-70, 91, 91, 98, 98, 103, 114, 114, 115, 126, 153, 153, 163, 177, 177, 209, 209, 227, 248, 249, 249, 286, 289, 289, 303, 303, 311, 327, 331, 331, 364, 364, 371, 376, 381, 381, 455, 461, 461, 525, 525, 532, 585, 585, 786], "ζ = 1/2": [53, 85, 94, 95, 102, 102, 106, 114, 124, 130, 148, 160, 164, 176, 183, 201, 225, 237, 243, 245, 260, 269, 285, 287, 296, 297, 308, 314, 333, 333, 349, 363, 372, 372, 378, 413, 441, 454, 467, 501, 506, 555, 562, 592, 789]}, "(0, 0, ζ)": {"ζ = 0": [-125, 0, 0, 0, 97, 97, 109, 113, 118, 118, 135, 135, 149, 152, 152, 189, 189, 193, 216, 235, 271, 271, 285, 285, 285, 291, 291, 292, 297, 299, 299, 318, 318, 369, 369, 419, 429, 429, 452, 534, 534, 545, 545, 550, 801], "ζ = 1/4*": [35, 35, 63, 75, 85, 85, 111, 122, 124, 124, 141, 141, 151, 156, 156, 173, 173, 176, 220, 236, 271, 271, 280, 292, 292, 293, 295, 295, 309, 309, 321, 321, 361, 362, 362, 414, 430, 430, 461, 521, 521, 556, 556, 578, 802], "ζ = 1/2": [63, 63, 64, 64, 106, 117, 127, 127, 130, 138, 142, 146, 146, 157, 157, 164, 164, 166, 205, 252, 268, 268, 272, 293, 299, 299, 299, 299, 322, 322, 325, 325, 352, 352, 411, 426, 430, 430, 461, 513, 513, 562, 562, 615, 798]}}, "density_of_states": {"bin_width_cm-1": 50, "percent_of_modes": [1, 8, 16, 11, 8, 13, 14, 7, 6, 4, 6, 5, 0, 0, 0, 2, 0], "percent_imaginary": 0.2}, "mean_frequency_cm-1": null, "zero_point_energy_meV_per_atom": null, "vibrational_entropy_J_per_K_mol_atoms": null, "isochoric_heat_capacity_J_per_K_mol_atoms": null}, "structure": {"cell": {"a": 5.703, "c": 7.02}, "sites": [["Ba", "1a", 0, 0, 0], ["Ba", "2d", "1/3", "2/3", 0.324], ["Mn", "2d", "1/3", "2/3", 0.8448], ["W", "1b", 0, 0, 0.5], ["O", "3e", 0.5, 0, 0], ["O", "6i", 0.1597, 0.8403, 0.6581]], "relaxed_in": "r²SCAN+U (U = 1.7 eV on Mn and 3 eV on W)", "starting_structure": "a calculated one from the Alexandria database"}, "ground_state": {"method": "r²SCAN+U", "program": "our DFT code", "energy_above_hull_meV_per_atom": 10, "magnetic_order": "ferromagnetic", "kind_of_order_is_decided_in_this_method": false}, "notes_on_the_results": {"notes": ["The imaginary modes weren't calculated again with more k-points, although too few can make one where the bands are steep.", "There are imaginary modes at 1 of the 4 wavevectors that were calculated. The lowest calculated mode is 125i cm⁻¹ at Γ. It has 97% of its kinetic energy on O. O moves furthest. So the crystal, as calculated, would distort at 0 K, unless zero-point motion prevents it. Heat can make such a structure stable, which harmonic phonons can't show.", "The sums over the modes don't count as values, since they need every mode to be real. With every imaginary mode, which is 0.2% of all, taken as a real one of the same size, the sums over the zone give a mean frequency of 288 cm⁻¹, a zero-point energy of 53.6 meV per atom, and at 298 K an entropy of 23.4 and a heat capacity of 20.8 J/(K·mol of atoms). The lowest gap in the spectrum runs from 467 to 489 cm⁻¹.", "It's calculated as a metal, without LO–TO splitting, so if the real crystal has a gap, the top of each band of modes may be too low.", "The forces are those of its calculated ferromagnetic order at 0 K.", "The remaining notes are on the crystal's structure and ground state.", "The Mn ions lie on a symmetry axis and, by a rough count from the net moment, may have their d level partly filled, and no run started from a Jahn–Teller distortion that alternates from ion to ion. So r²SCAN+U could have missed a gap that needs such a distortion, or an order of the orbitals or charges.", "The crystal comes out as a metal with its U, which suits insulators: a U favours moments, and an order of charges or orbitals that would open a gap can be missed."]}, "run_times": {"this_property": ["Our DFT code, r²SCAN+U single point, 57 runs (spin-polarised): from 15 s (15 atoms, 288 k-points) to 2.0 min (30 atoms, 144 k-points) on 16 vCPUs (AMD EPYC), summing to 77 min.", "phonopy, phonon spectrum and thermal properties from given force constants (15 atoms): 3 s on 4 vCPUs (Intel Xeon).", "phonopy, phonon density of states from given force constants (15 atoms): 3 s on 4 vCPUs (Intel Xeon).", "phonopy, phonon dispersion from given force constants (15 atoms): 1 s on 4 vCPUs (Intel Xeon).", "Together these used 20 vCPU-hours."]}}